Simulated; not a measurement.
{"formula": "C24H12B2N4S4", "space_group": "P-1", "property": "band gap", "method": {"name": "HSE06, without phonons or spin–orbit coupling, but for the values that name the coupling", "program": "dft", "known_error": ""}, "notes": ["Coordinates of k are in the reciprocal axes of the conventional cell."], "values": {"band_gap_eV": 1.08, "gap_type": "indirect", "valence_top_at": "Γ", "conduction_bottom_at": "zone-boundary point k = (0.5, 0, 0)", "least_direct_gap_eV": 1.15, "least_direct_gap_at": "Γ", "band_gap_with_spin_orbit_eV": 1.08}, "structure": {"cell": {"a": 7.754, "b": 7.713, "c": 9.538, "alpha": 74.34, "beta": 87.52, "gamma": 84.18}, "sites": [["C", "2i", 0.028, 0.1257, 0.1548], ["C", "2i", 0.0671, 0.9402, 0.2021], ["C", "2i", 0.0634, 0.1759, 0.7837], ["C", "2i", 0.1025, 0.3288, 0.4215], ["C", "2i", 0.1425, 0.8042, 0.8799], ["C", "2i", 0.2336, 0.1081, 0.8169], ["C", "2i", 0.2731, 0.9212, 0.8665], ["C", "2i", 0.2854, 0.3231, 0.4156], ["C", "2i", 0.3189, 0.9924, 0.511], ["C", "2i", 0.3567, 0.4905, 0.3617], ["C", "2i", 0.3917, 0.1621, 0.4578], ["C", "2i", 0.4232, 0.8365, 0.5516], ["H", "2i", 0.0323, 0.321, 0.7472], ["H", "2i", 0.1289, 0.2164, 0.1425], ["H", "2i", 0.1999, 0.8853, 0.227], ["H", "2i", 0.1794, 0.9895, 0.5196], ["H", "2i", 0.3353, 0.1979, 0.8051], ["H", "2i", 0.3661, 0.7096, 0.5921], ["B", "2i", 0.4297, 0.5895, 0.9673], ["N", "2i", 0.0475, 0.6644, 0.5749], ["N", "2i", 0.419, 0.6253, 0.3167], ["S", "2i", 0.2054, 0.5727, 0.9424], ["S", "2i", 0.4819, 0.8202, 0.9149]], "relaxed_in": "r²SCAN+rVV10", "starting_structure": "a measured one from the Crystallography Open Database"}, "ground_state": {"method": "r²SCAN+rVV10", "program": "dft", "energy_above_hull_meV_per_atom": 362, "band_gap_eV": 0.56, "magnetic_order": "none"}, "notes_on_the_results": {"notes": ["Spin–orbit coupling doesn't change the gap in r²SCAN on this structure, and so is taken not to change HSE06's.", "The remaining notes are on the crystal's structure and ground state.", "Its volume ends 5% smaller than in the measured structure from which it began. The calculation leaves out thermal and zero-point expansion."]}, "run_times": {"this_property": ["HSE06 single point with band energies (46 atoms, 24 k-points, bands at 4 k-points): 29 s on 32 vCPUs (Intel Xeon).", "r²SCAN single point, 2 runs (46 atoms): 13 s (18 k-points) and 25 s (72 k-points) on 16 vCPUs (Intel Xeon).", "r²SCAN single point with band energies, 2 runs (46 atoms, 48 k-points): 13 s (bands at 29 k-points) and 35 s (bands at 180 k-points) on 16 vCPUs.", "r²SCAN+SOC single point with band energies (46 atoms, 36 k-points, with a search for the band edges over many further k-points): 54 s on 16 vCPUs (Intel Xeon).", "Together these used 53 vCPU-minutes.", "Of these, the runs added for a study of the band edges with spin–orbit coupling (methods run: r²SCAN, r²SCAN+SOC) used 37 vCPU-minutes.", "A calculation may also rest on runs that weren't added for it."]}}